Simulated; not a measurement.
{"what": "The passage of one K atom through monolayer h-BN with a single B vacancy whose 3 rim atoms are replaced by O.", "series": ["Metals through monolayer h-BN with a single B vacancy whose 3 rim atoms are replaced by O (the metal changes)", "K through openings in monolayer h-BN (the opening changes)"], "method": "Plane-wave PAW DFT in our DFT code, with a smooth cutoff about 540 eV, Gaussian smearing of 0.01 eV, a dipole correction and a search for lower electronic states at each minimum and top. Structures, and every value that names no other method, are from r²SCAN+rVV10 on Γ alone, at its own lattice constant. The values of HSE06+rVV10, rev-vdW-DF2, RPBE are single points at those structures, and not their own minima or saddles. HSE06's rVV10 has our DFT code's own fitted damping. RPBE has no dispersion. The periodic cell is neutral, with one guest, and the sheet free-standing, with no substrate, metal film or field. Energies are static, with no zero-point or thermal terms, and with collinear spin and no spin–orbit coupling.", "search": "The learned potential PET-MAD-S 1.6 proposed the structures: it dropped the atom on up to ten spots of each face (or of one, where they're alike) and put it at 16 random places in the sheet, all within 2.3 Å of the defect's middle, and relaxed 12 ways through, of which 1 had its minima relaxed in DFT. The minima and tops given here were then relaxed in r²SCAN+rVV10, with every atom free and the cell fixed, the tops by a climbing elastic band. The atom was also dropped into the widest channel in r²SCAN+rVV10 itself. The path is the lowest over all those hops, which may be joined through copies by symmetry. Hops that looked far lower than the highest weren't climbed. No path was tried on which the atom stays behind in place of one of the sheet's, so a lower route may exist.", "lab_check": "The barriers are unchecked, as we found no measured one for a metal's passage through a known opening. Against related measurements, mostly on supported sheets or bulk crystals, r²SCAN+rVV10 missed two of our marks. Taking a top under the free atom's energy plus 0.3 eV as passable, it gave 4 of 5 reported outcomes (3 of them inferred with DFT's help), but not the only one that was blocked, Au at bilayer silica. For K on graphene it gave a binding 46% (0.46 eV) stronger, and a height just over 7% lower, than those on graphite, against marks of 25% and 7%. It met our marks on 6 bond lengths in graphene's holes (1.2% off on average; 4 are EXAFS fits of N-doped carbon powders) and on adatoms' sites and magnetism (5 of 6 right, but not Co's site).", "known_errors": "The search can miss a lower path or minimum. A second one, with other random starts and twice the effort, moved 5 of 58 random cases' barriers by over 0.1 eV: one down by 0.4 eV (53%), and four up by 8 to 14%. Another learned potential led DFT to a barrier over 0.1 eV lower in 2 of 27 (by 4 to 5%), and to such a deeper minimum in 1 of 28 (by 7% of its binding). Cells about twice as large moved 10 barriers by 0.05 eV on average (1.5% of their mean, but 45% of the smallest), and their binding energies by up to 7%, though the cases that depend most on the k-mesh weren't among them. In 4 cases VASP, on the same structures, differed by up to 0.02 eV in the barrier (at most 8%) and up to 0.13 eV in the binding energy (29% of that one).", "definitions": "A minimum counts if the guest has pulled none of the sheet's atoms from its place and lies within 3.1 Å of the defect's axis, or else only where no other was found. A landing is the lowest such one that an atom dropped from that side relaxed into, which can lie within the sheet, or at which the proposed paths stopped at over 0.5 Å from the middle on that side, if the way from there has the same top. A barrier is the path's top over that landing, so it leaves out the energy to get away again afterwards. The binding energy is the free atom's and the empty sheet's, less that of the deepest minimum that counts, which needn't lie on the path. A height is over the sheet's middle plane, as that lies about the atom. The solid metal is bcc K.", "empty_sheet": {"cell": "O3B35N33", "unstrained_lattice_constant_A": 2.499, "faces_are_alike": true, "widest_straight_channel_radius_to_the_nuclei_A": 1.54, "buckling_A": 0.01, "cell_moment_muB": {"r²SCAN+rVV10": 0.0, "HSE06+rVV10": 0.0, "rev-vdW-DF2": 0.0, "RPBE": 0.0}, "highest_filled_and_lowest_empty_level_from_the_upper_vacuum_eV": {"r²SCAN+rVV10": [-6.14, -0.83], "HSE06+rVV10": [-6.69, -1.02]}, "about": "This is the lowest form that was found from starts near the plain cut. One whose atoms have hopped to other sites could be lower.", "largest_move_as_the_opening_relaxed_A": 0.1}, "free_atom_moment_muB": {"r²SCAN+rVV10": 1.0, "HSE06+rVV10": 1.0, "rev-vdW-DF2": 1.0, "RPBE": 1.0}, "energies": {"barrier_from_above_eV": {"r²SCAN+rVV10": 6.26, "HSE06+rVV10": 6.41, "rev-vdW-DF2": 6.18, "RPBE": 6.22}, "binding_energy_eV": {"r²SCAN+rVV10": 0.49, "HSE06+rVV10": 0.45, "rev-vdW-DF2": 0.49, "RPBE": 0.04}, "top_over_the_free_atom_eV": {"r²SCAN+rVV10": 5.77, "HSE06+rVV10": 5.96, "rev-vdW-DF2": 5.69, "RPBE": 6.18}, "deepest_minimum_over_the_solid_metal_eV": {"r²SCAN+rVV10": 0.43}, "top_over_the_solid_metal_eV": {"r²SCAN+rVV10": 6.69}, "deepest_minimum_over_an_adatom_on_the_perfect_sheet_eV": {"r²SCAN+rVV10": -0.3, "HSE06+rVV10": -0.26, "rev-vdW-DF2": -0.27, "RPBE": -0.12}, "top_over_an_adatom_on_the_perfect_sheet_eV": {"r²SCAN+rVV10": 5.96, "HSE06+rVV10": 6.15, "rev-vdW-DF2": 5.91, "RPBE": 6.1}}, "agreement": {"barrier_from_above": "The 4 functionals span 0.23 eV (4% of r²SCAN+rVV10's value), and agree on the sign.", "binding_energy": "The 4 functionals span 0.45 eV (92% of r²SCAN+rVV10's value), and agree on the sign.", "top_over_the_free_atom": "The 4 functionals span 0.49 eV (8% of r²SCAN+rVV10's value), and agree on the sign."}, "rates": {"about": "log₁₀ of the passages a second of an atom at the upper landing, by Arrhenius's law with an assumed, and not calculated, attempt frequency of 10¹³ per second. It leaves out getting away on the far side, and the atom's leaving by easier ways.", "at_100_C": {"r²SCAN+rVV10": -71.5, "HSE06+rVV10": -73.6, "rev-vdW-DF2": -70.5, "RPBE": -71.0, "spread_in_decades": 3.1}, "at_400_C": {"r²SCAN+rVV10": -33.9, "HSE06+rVV10": -35.0, "rev-vdW-DF2": -33.3, "RPBE": -33.6, "spread_in_decades": 1.7}}, "landing_from_above": {"height_A": 2.43, "nearest_neighbours_A": {"O": [2.82, 2.82, 2.82]}, "guest_hirshfeld_moment_muB": 0.66, "guest_bader_charge_e": 0.26, "largest_move_of_a_sheet_atom_A": 0.16, "cell_moment_muB": {"r²SCAN+rVV10": 1.0, "HSE06+rVV10": 1.0, "rev-vdW-DF2": 1.0, "RPBE": 1.0}, "highest_filled_and_lowest_empty_level_from_the_upper_vacuum_eV": {"r²SCAN+rVV10": [-2.41, -1.77], "HSE06+rVV10": [-2.47, -1.84]}}, "top_of_the_path": {"height_A": 0.09, "nearest_neighbours_A": {"O": [2.17, 2.19, 2.19], "B": [2.46, 2.62, 2.63, 2.65, 2.66, 2.73], "N": [2.72, 2.79, 2.89]}, "guest_hirshfeld_moment_muB": 0.12, "guest_bader_charge_e": 0.76, "largest_move_of_a_sheet_atom_A": 1.23, "cell_moment_muB": {"r²SCAN+rVV10": 1.0, "HSE06+rVV10": 1.0, "rev-vdW-DF2": 1.0, "RPBE": 1.0}, "highest_filled_and_lowest_empty_level_from_the_upper_vacuum_eV": {"r²SCAN+rVV10": [-2.57, -1.26], "HSE06+rVV10": [-2.91, -1.19]}, "energy_of_bending_the_sheet_alone_eV": 4.85}, "path": {"about": "From above to below, in r²SCAN+rVV10. Energies count from the landing from above, and the images' include the smearing's entropy.", "steps": [{"minimum_eV": 0.0, "height_A": 2.43, "nearest_neighbours_A": {"O": [2.82, 2.82, 2.82]}}, {"hop": "climbed", "top_eV": 6.26, "images_height_A": [2.43, 2.41, 2.1, 1.34, 0.09, -1.17, -2.0, -2.37, -2.43], "images_eV": [0.0, 0.12, 0.94, 3.64, 6.26, 3.41, 0.83, 0.12, 0.0], "images_cell_moment_muB": [1.0, 1.0, 1.0, 1.0, 1.0, 1.0, 1.0, 1.0, 1.0]}, {"minimum_eV": 0.0, "height_A": -2.43, "nearest_neighbours_A": {"O": [2.82, 2.82, 2.82]}}], "crosses_this_far_from_the_axis_A": 0.1}, "structures": {"about": "Cartesian positions in Å, from r²SCAN+rVV10, of the guest and of 24 of the sheet's atoms about its way.", "cell": [[14.996, 0.0, 0.0], [-7.498, 12.987, 0.0], [0.0, 0.0, 14.0]], "empty": ["O 1.34 -0.77 0.00", "B -1.22 2.17 0.00", "O 0.00 1.54 0.00", "N -1.25 3.62 0.00", "B 1.27 -2.14 0.00", "N 2.51 -2.89 0.00", "B 2.49 -0.03 0.00", "N 3.76 -0.73 0.00", "B 1.22 2.17 0.00", "N 2.46 1.42 0.00", "B 0.00 4.34 0.00", "N 1.25 3.62 0.00", "B 3.76 -2.17 0.00", "B 3.72 2.15 0.00", "N -3.76 -0.73 0.00", "B -3.76 -2.17 0.00", "N -2.51 -2.89 0.00", "B -2.49 -0.03 0.00", "O -1.34 -0.77 0.00", "B -3.72 2.15 0.00", "N -2.46 1.42 0.00", "B 0.00 -4.30 0.00", "B -1.27 -2.14 0.00", "N 0.00 -2.84 0.00"], "landing_from_above": ["K 0.00 0.00 2.51", "O 1.34 -0.77 0.15", "B -1.22 2.18 0.07", "O 0.00 1.55 0.15", "N -1.25 3.62 -0.01", "B 1.28 -2.15 0.06", "N 2.51 -2.89 -0.01", "B 2.50 -0.03 0.06", "N 3.76 -0.73 -0.01", "B 1.22 2.18 0.06", "N 2.46 1.42 0.06", "B 0.00 4.34 -0.02", "N 1.25 3.62 -0.01", "B 3.76 -2.17 -0.02", "B 3.73 2.15 0.02", "N -3.76 -0.73 0.00", "B -3.76 -2.17 -0.01", "N -2.51 -2.89 -0.01", "B -2.50 -0.03 0.07", "O -1.34 -0.77 0.15", "B -3.73 2.15 0.02", "N -2.46 1.42 0.06", "B 0.00 -4.30 0.02", "B -1.28 -2.15 0.07", "N 0.00 -2.84 0.06"], "top_of_the_path": ["K 0.10 0.01 0.24", "O 1.57 -0.95 -1.06", "B -1.15 2.31 0.68", "O 0.13 2.01 1.12", "N -1.26 3.66 0.18", "B 1.34 -2.20 -0.47", "N 2.54 -2.92 -0.24", "B 2.58 -0.05 -0.57", "N 3.81 -0.74 -0.35", "B 1.11 2.22 -0.09", "N 2.41 1.36 -0.23", "B 0.00 4.37 -0.06", "N 1.23 3.67 -0.23", "B 3.79 -2.18 -0.27", "B 3.69 2.12 -0.16", "N -3.79 -0.73 0.34", "B -3.78 -2.18 0.13", "N -2.54 -2.92 0.05", "B -2.58 -0.08 0.75", "O -1.60 -1.05 1.09", "B -3.69 2.14 0.42", "N -2.40 1.40 0.69", "B 0.00 -4.28 -0.07", "B -1.34 -2.22 0.36", "N 0.00 -2.77 -0.06"]}, "run_times": ["relaxation with r²SCAN+rVV10 in our DFT code (2 atoms): 4 s on 8 vCPUs (AMD EPYC).", "starting structures, relaxed by the learned potential PET-MAD-S 1.6 (71 atoms): 59 s on 4 vCPUs (AMD EPYC).", "r²SCAN+rVV10 relaxations in our DFT code, with searches for lower electronic states, 7 runs (71 to 72 atoms): 30 to 106 s each on 16 vCPUs (AMD EPYC).", "a search for resting places and paths, by the learned potential PET-MAD-S 1.6 (72 atoms): 563 s on 8 vCPUs (AMD EPYC).", "r²SCAN+rVV10 climbing elastic band in our DFT code, with a search for lower electronic states at its top (72 atoms): 972 s on 16 vCPUs (AMD EPYC).", "single points in our DFT code, with searches for lower electronic states, by r²SCAN+rVV10, rev-vdW-DF2, RPBE, 4 runs (1 to 72 atoms): 37 to 138 s each on 16 vCPUs (AMD EPYC).", "HSE06+rVV10 single point in our DFT code, started from r²SCAN+rVV10's, with searches for lower electronic states, 4 runs (1 to 72 atoms): 16 to 20 s each on one H200.", "single points in our DFT code, with searches for lower electronic states, by r²SCAN+rVV10 (71 atoms): 29 s on 16 vCPUs (AMD EPYC).", "r²SCAN+rVV10 relaxation of the solid metal in our DFT code (1 atoms): 11 s on 8 vCPUs (AMD EPYC)."]}